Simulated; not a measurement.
{"formula": "CsSmSe2", "space_group": "R-3m", "property": "orbital make-up of the electronic states", "method": {"name": "r²SCAN+rVV10, with Löwdin's projections of the states", "program": "our DFT code", "known_error": "In our tests on 61 crystals, our DFT code and VASP agreed within 0.05 eV on a centre and 1 point on a share nine times in ten, but another choice of orbitals often changes a share by 10 to 60% of itself, and typically moves a centre by 0.1 eV, or by 0.3 for an early metal's d and 0.7 for a metal's p."}, "notes": ["Our DFT code projects the states on free atoms' orbitals, made orthogonal by Löwdin's method, and our own script averages over energy, so counts and shares are approximate.", "A shell's centre is the mean energy of the middle 80% of its filled states, over all its element's atoms, and its marks are the means around their 10% and 90% points. Its count includes its share of the bonds, so a formally empty shell has one too.", "Energies are from the valence-band top, and states are counted down to −17 eV. A shell may have gaps between its marks, so its centre is a mean and needn't be a level. Weight in a distant band can pull a mark far out, and the centre too.", "The shares of the highest filled and the lowest empty state are means over any states that are degenerate with them. Those within 0.3 eV can differ, since a flatter band nearby can outweigh that state.", "The rest of the states lies in shells that aren't named, such as most elements' outer s, or in no orbital, as between the atoms. Most metals' empty p shells aren't projected on, so their neighbours' counts and shares take in part of that weight.", "The empty d shell of Cs isn't projected on, so the other atoms' shares take in part of that weight.", "The d shell of Sm is wide enough to take in part of the neighbours' states, so its weight in the filled states can be too high.", "These states are calculated without spin–orbit coupling, which would split Cs 5p and Se 4p.", "The remaining notes are on the crystal's structure and ground state.", "Sm is calculated as trivalent, with its 4f electrons held in the core, so their moment and levels are left out. Its PAW file is pslibrary's, regenerated with an added f projector that was set by agreement with VASP.", "Sm's empty 4f level may really lie below the conduction band, and narrow the gap.", "The gap in r²SCAN+rVV10 is usually too narrow, unless a real 4f level lies inside it."], "values": {"filled_shells": {"Cs 5p": {"electrons_per_atom": 6.0, "centre_eV": -8.17, "lower_mark_eV": -8.6, "upper_mark_eV": -8.0}, "Sm 5d": {"electrons_per_atom": 1.8, "centre_eV": null, "lower_mark_eV": null, "upper_mark_eV": -1.0}, "Se 4p": {"electrons_per_atom": 4.9, "centre_eV": -1.38, "lower_mark_eV": -2.4, "upper_mark_eV": -0.5}}, "shares_within_0.3_eV_of_the_valence_band_top_percent": {"Se 4p": 94, "Sm 5d": 2, "the rest": 3}, "shares_within_0.3_eV_of_the_conduction_band_bottom_percent": {"Sm 5d": 67, "Se 4p": 7, "the rest": 26}, "shares_of_the_highest_filled_state_percent": {"Se 4p": 98, "the rest": 2}, "shares_of_the_lowest_empty_state_percent": {"Sm 5d": 67, "Se 4p": 5, "the rest": 28}}, "structure": {"cell": {"a": 4.29, "c": 25.001}, "sites": [["Cs", "3a", 0, 0, 0], ["Sm", "3b", 0, 0, 0.5], ["Se", "6c", 0, 0, 0.23]], "relaxed_in": "r²SCAN+rVV10", "starting_structure": "a calculated one, made by putting other elements into a structure from the Materials Project or the Crystallography Open Database and relaxing it with the learned potential PET-OMat"}, "ground_state": {"method": "r²SCAN+rVV10", "program": "our DFT code", "energy_above_hull_meV_per_atom": 0, "magnetic_order_without_4f_moments": "none"}, "notes_on_the_results": {"notes": ["Part of Sm 5d lies far down, among the s bands, which pull its lower mark down to −10.0 eV, and can pull its centre too, which comes out at −2.38 eV, so neither is given as a value.", "The highest energy at which Cs 5p holds most of the states is −7.83 eV, and the next band begins 4.85 eV above that."]}, "run_times": {"this_property": ["Our DFT code, r²SCAN+rVV10 single point with density of states (4 atoms, 7×7×7 k-mesh, 15×15×15 k-mesh for the density of states): 18 s on 16 vCPUs (Intel Xeon)."]}}